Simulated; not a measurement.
{"material": "amorphous Si₈₈La₇Zr₅ oxide", "family": "silicate glasses and oxynitrides", "design": {"base": "Si", "second": "La", "second_percent": 7, "third": "Zr", "third_percent": 5, "fourth": null, "fourth_percent": 0, "nitrogen": 0}, "nominal_atomic_percent": {"La": 2.36, "O": 66.27, "Si": 29.68, "Zr": 1.69}, "method": "One cell of this glass, which learned potentials quenched from the melt and DFT then relaxed. One cell's values scatter about the glass's. Springs kept the hot anions from pairing. So fast a quench leaves more disorder than a real glass has, and the composition may really crystallise or unmix. VASP then calculated the cells in r²SCAN+rVV10 at one k-point, without spin. A cell counts as relaxed if no force is over 0.15 eV/Å. A learned potential proposes how the ions follow a strain or a field, and directions in which it slides are pinned. That can leave one cell's modulus a fifth too high. The moduli are Voigt's averages, an upper bound. Neighbours are counted within 1.32 times the cation's usual distance to its three nearest anions, and their means are over the cations. The mean bond length averages each kind of bond's median. The formation energy is from the elements' crystals and molecules, whose runs had their own cutoff and k-meshes, with no correction. The electrons' responses are plain r²SCAN's. The spectrum is of independent electrons on a finer mesh, with the empty bands raised by HSE06's shift. Tauc's line is fitted where α is 30,000 to 100,000 per cm, and no gap is given where it ends well below the cells' lowest transitions. The index is at 633 nm, from ε∞ in a finite field, with that spectrum's dispersion.", "check_against_measurements": {"summary": "Against measurements on dense films and bulk glasses of oxides and oxynitrides, this method's mean error, and its root-mean-square error in a change, were: density 1% low and 5% (45 cases); Young's modulus 18% low and 21% (29 cases); index 1% high and 3% (34 cases); dielectric constant κ 3% low and 37% (76 cases); Tauc gap 13% low and 23% (31 cases, and 1 with no value). Over amorphous materials of all sorts, they were 1% high and 2% for 50 bond lengths, and 1% high and 13% for 53 coordination numbers. No formation energy or thermal conductivity was compared.", "properties": {"density": {"bar": "met", "least_change_taken_as_resolved": "12%"}, "Young's modulus": {"bar": "missed, with an error in a change of 21% (23% among films), against a bar of 11% and 64% for predicting no change", "least_change_taken_as_resolved": "26%"}, "refractive index": {"bar": "missed, with an error in a change of 4.1% among films, against a bar of 3.5% and 19% for predicting no change", "least_change_taken_as_resolved": "7%"}, "dielectric constant κ": {"bar": "missed, with an error in a change of 37% (45% among films), against a bar of 15% and 90% for predicting no change", "least_change_taken_as_resolved": "57%"}, "Tauc gap": {"bar": "missed, with an error in a change of 23%, against a bar of 9% and 39% for predicting no change", "least_change_taken_as_resolved": "26%"}, "mean bond length": {"bar": "missed, with an error in a change of 2.7% among films, against a bar of 2% and 22% for predicting no change", "least_change_taken_as_resolved": "4%"}, "mean coordination number": {"bar": "missed, with an error in a change of 13% (15% among films), against a bar of 10% and 69% for predicting no change", "least_change_taken_as_resolved": "17%"}}}, "atoms_in_the_cell": {"La": 2, "O": 67, "Si": 30, "Zr": 2}, "density_g_per_cm3": 2.877, "youngs_modulus_gpa": 83.609, "mean_coordination": 4.176, "mean_bond_length_angstrom": 1.716, "formation_energy_ev_per_atom": -3.042, "static_dielectric_constant": 5.807, "refractive_index": 1.583, "tauc_gap_ev": 5.883, "bulk_modulus_gpa": 47.073, "shear_modulus_gpa": 34.722, "electronic_dielectric_constant": 2.473, "hse06_gap_between_levels_at_gamma_ev": 5.689, "failures": [], "structure_from_the_learned_potential": {"cubic_cell_side_angstrom": 11.138, "positions_angstrom": {"La": [[6.862, 2.297, 6.984], [1.993, 1.038, 4.495]], "O": [[5.201, 8.903, 10.708], [9.309, 6.354, 1.621], [7.171, 6.987, 10.479], [2.471, 7.7, 3.791], [9.412, 8.831, 0.539], [1.451, 4.088, 1.093], [0.352, 0.695, 6.119], [2.237, 7.597, 1.143], [8.047, 0.848, 3.732], [0.785, 1.395, 8.716], [1.116, 3.404, 3.637], [3.501, 2.863, 4.911], [7.712, 9.581, 5.757], [2.635, 0.107, 6.971], [5.403, 7.704, 3.959], [7.619, 5.465, 3.267], [6.601, 1.061, 1.555], [1.858, 11.027, 2.577], [2.176, 5.812, 10.306], [9.871, 10.249, 4.263], [9.96, 8.003, 5.448], [5.394, 4.876, 4.343], [0.364, 7.399, 7.538], [3.291, 5.326, 5.963], [8.716, 4.705, 9.996], [9.893, 4.321, 3.35], [6.91, 0.011, 7.64], [7.144, 6.367, 5.744], [3.345, 1.896, 2.111], [3.851, 4.021, 0.087], [8.8, 7.463, 7.669], [0.611, 9.954, 8.107], [0.877, 5.938, 2.803], [3.923, 10.294, 8.964], [6.957, 5.723, 8.21], [5.598, 1.532, 3.929], [7.535, 3.693, 5.264], [4.935, 10.014, 6.416], [0.02, 8.226, 2.352], [1.928, 3.304, 9.754], [7.953, 10.758, 10.939], [10.315, 2.55, 10.613], [10.566, 3.204, 5.664], [0.056, 3.984, 8.077], [10.515, 11.02, 10.47], [1.427, 1.233, 0.275], [8.079, 8.391, 3.579], [5.741, 4.015, 1.762], [4.903, 3.431, 7.125], [2.741, 8.666, 7.258], [8.779, 3.245, 7.654], [7.709, 2.199, 10.522], [3.509, 10.814, 0.443], [10.551, 1.619, 3.614], [5.628, 0.48, 10.345], [9.649, 0.046, 1.773], [4.976, 6.384, 0.59], [9.949, 5.531, 6.452], [8.66, 3.804, 1.244], [2.293, 3.031, 7.102], [3.223, 4.889, 2.983], [6.577, 8.18, 1.606], [6.39, 8.29, 7.537], [11.131, 7.011, 11.102], [6.198, 4.531, 10.348], [6.145, 10.162, 3.236], [1.799, 8.26, 9.667]], "Si": [[8.861, 3.316, 10.848], [5.218, 4.769, 0.458], [6.971, 0.883, 11.128], [7.294, 6.972, 7.248], [8.907, 9.048, 4.798], [6.991, 5.067, 4.72], [1.033, 0.205, 7.431], [9.983, 3.99, 6.968], [1.572, 7.199, 10.851], [1.67, 4.565, 2.623], [5.968, 7.64, 0.244], [0.173, 1.281, 10.428], [8.835, 4.997, 2.341], [1.445, 7.467, 2.589], [6.547, 9.808, 6.891], [6.575, 0.571, 3.103], [10.211, 7.59, 1.168], [6.508, 8.568, 3.159], [4.576, 10.381, 10.439], [3.589, 3.743, 6.304], [1.297, 3.054, 8.327], [2.556, 0.651, 1.35], [1.368, 8.504, 8.132], [3.666, 10.014, 7.405], [2.337, 4.333, 10.902], [9.533, 0.382, 3.341], [10.681, 3.177, 4.089], [10.095, 7.094, 6.781], [7.321, 5.524, 9.762], [9.405, 10.415, 0.374]], "Zr": [[3.933, 6.381, 4.371], [4.638, 3.123, 3.153]]}}, "structure_relaxed_by_dft": {"cubic_cell_side_angstrom": 11.108, "positions_angstrom": {"La": [[6.841, 2.251, 6.878], [1.96, 1.028, 4.471]], "O": [[5.192, 8.884, 10.645], [9.285, 6.344, 1.602], [7.158, 6.971, 10.444], [2.471, 7.677, 3.791], [9.376, 8.801, 0.507], [1.45, 4.072, 1.091], [0.317, 0.695, 6.098], [2.251, 7.584, 1.139], [8.04, 0.832, 3.707], [0.776, 1.382, 8.688], [1.11, 3.42, 3.646], [3.475, 2.852, 4.886], [7.713, 9.559, 5.76], [2.617, 0.114, 6.935], [5.403, 7.682, 3.962], [7.582, 5.49, 3.242], [6.533, 1.1, 1.573], [1.825, 10.973, 2.566], [2.196, 5.789, 10.269], [9.873, 10.218, 4.254], [9.944, 7.963, 5.433], [5.38, 4.84, 4.359], [0.376, 7.357, 7.524], [3.268, 5.306, 5.961], [8.72, 4.706, 9.967], [9.862, 4.341, 3.363], [6.889, 0.001, 7.66], [7.129, 6.37, 5.721], [3.336, 1.864, 2.106], [3.856, 3.988, 0.099], [8.778, 7.458, 7.661], [0.61, 9.917, 8.077], [0.875, 5.938, 2.787], [3.895, 10.287, 8.926], [6.944, 5.695, 8.18], [5.612, 1.547, 3.988], [7.583, 3.709, 5.225], [4.933, 9.997, 6.388], [0.022, 8.225, 2.335], [1.934, 3.277, 9.726], [7.894, 10.737, 10.961], [10.297, 2.547, 10.586], [10.535, 3.188, 5.666], [0.035, 3.963, 8.08], [10.465, 10.984, 10.413], [1.417, 1.211, 0.269], [8.066, 8.395, 3.559], [5.744, 4.021, 1.782], [4.891, 3.393, 7.095], [2.744, 8.64, 7.214], [8.734, 3.192, 7.656], [7.689, 2.202, 10.514], [3.486, 10.752, 0.445], [10.522, 1.635, 3.589], [5.584, 0.508, 10.325], [9.657, 0.041, 1.756], [4.957, 6.371, 0.58], [9.893, 5.501, 6.458], [8.647, 3.796, 1.25], [2.269, 3.011, 7.072], [3.226, 4.874, 2.975], [6.55, 8.175, 1.594], [6.359, 8.262, 7.526], [0.014, 6.994, 11.062], [6.203, 4.514, 10.335], [6.103, 10.147, 3.237], [1.831, 8.244, 9.635]], "Si": [[8.847, 3.314, 10.819], [5.213, 4.757, 0.469], [6.923, 0.905, 0.008], [7.276, 6.954, 7.231], [8.901, 9.024, 4.79], [6.98, 5.071, 4.7], [1.012, 0.202, 7.401], [9.931, 3.957, 6.969], [1.595, 7.178, 10.814], [1.666, 4.562, 2.618], [5.95, 7.628, 0.23], [0.166, 1.267, 10.389], [8.809, 5.0, 2.337], [1.448, 7.467, 2.58], [6.539, 9.778, 6.887], [6.552, 0.581, 3.113], [10.188, 7.577, 1.149], [6.49, 8.555, 3.148], [4.553, 10.359, 10.398], [3.568, 3.719, 6.287], [1.286, 3.039, 8.306], [2.538, 0.625, 1.343], [1.378, 8.473, 8.105], [3.655, 9.999, 7.367], [2.343, 4.308, 10.87], [9.532, 0.375, 3.323], [10.643, 3.186, 4.09], [10.072, 7.062, 6.775], [7.315, 5.507, 9.732], [9.368, 10.386, 0.361]], "Zr": [[3.927, 6.362, 4.381], [4.628, 3.102, 3.148]]}}, "run_times": ["melt and quench on the learned potential PET-MAD-S 1.6 (with VASP's single points, to correct its pressure), 6 runs (98 to 101 atoms): 2,830 to 7,549 s each on 4 vCPUs (AMD EPYC, Intel Xeon).", "r²SCAN+rVV10 relaxation in VASP, 6 runs (98 to 101 atoms): 232 to 1,305 s each on 16 vCPUs (AMD EPYC, Intel Xeon).", "r²SCAN response to a field in VASP, 4 runs (100 to 101 atoms): 3,123 to 4,624 s each on 16 vCPUs (AMD EPYC).", "r²SCAN response to a field in VASP (again, by damped steps, as the Born charges had missed their sum rule), 2 runs (100 to 101 atoms): 1,994 to 2,531 s each on 16 vCPUs (AMD EPYC).", "r²SCAN+rVV10 force constants in VASP, 4 runs (100 to 101 atoms): 504 to 1,269 s each on 16 vCPUs (AMD EPYC, Intel Xeon).", "r²SCAN+rVV10 elastic constants in VASP, 6 runs (98 to 101 atoms): 878 to 1,580 s each on 16 vCPUs (AMD EPYC).", "HSE06 levels in VASP, 4 runs (100 to 101 atoms): 218 to 296 s each on 16 vCPUs (AMD EPYC).", "r²SCAN optical spectrum in VASP, 4 runs (100 to 101 atoms): 495 to 981 s each on 16 vCPUs (AMD EPYC, Intel Xeon)."]}